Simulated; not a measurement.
{"step": "Ni(tmeda)* → Ni* + tmeda*", "abbreviations": {"tmeda": "tetramethylethylenediamine, C6H16N2"}, "face": "NiSi₂(111)", "about": "Part of a network of reactions for the thermal atomic layer deposition of NiSi2 on itself. The slab was cut from the crystal at rev-vdW-DF2's lattice (a = 5.437 Å), and is 10.9 Å thick, with its lowest 50% of atoms held and Si outermost. In rev-vdW-DF2 it had the lowest surface energy of 18 endings of 9 low-index faces that aren't polar, each in its smallest cell, at chemical potentials midway between those of the film's equilibria with its two neighbouring solids. In rev-vdW-DF2's tests of this slab with Cl, CO and an adatom, a finer k-mesh than the energies' moved an energy of adsorption by up to 0.02 eV (2.5%), a wider cell (where the site was the same) by 0.009 eV (1.1%), and more held layers by 0.01 eV (1.2%), where the percentages are of those energies' mean size.", "method": "Plane-wave PAW DFT in our DFT code. rev-vdW-DF2 made the structures and vibrations, from starts that learned potentials proposed, and r²SCAN+rVV10, optB88-vdW and RPBE are single points on those structures. optB88-vdW is close kin to rev-vdW-DF2, so their agreement shows little, and RPBE has no dispersion, so it binds large fragments too weakly. A star marks what is adsorbed. Each fragment is alone in its cell on a clean face, where a film that grows is crowded and rough. Energies are electronic, with no zero-point energy unless they say so. The slab is Ni36Si72, with its lowest 54 atoms held, in a cell of 1.15 nm² by 30 Å, with a dipole correction. Its k-mesh is 2×2 shifted for structures and 3×3 shifted for energies, which are extrapolated from a Gaussian smearing of 0.2 eV. Each energy had a search for lower electronic states. rev-vdW-DF2's also tested for a magnet, and the other methods have spin only where it found one. Wavenumbers are with the slab held still, so by the reduced mass the stretch of a bond to one of its atoms is too low, by up to about half where that atom is much the lighter. Reactants and products are each at their lowest found, and apart, from runs that aren't among those timed here. Atoms count as bonded within 1.22 times the sum of their covalent radii plus 0.1 Å, and hollows of different stacking aren't told apart.", "search": "The learned potential PET-MAD began 32 scans, and refined the lowest, which it also tried at 24 other places. Another learned potential climbed from 32 copies of the lowest tops. DFT tried 2 of the lowest paths, and a lower one may exist. Moves between sites and conformers are taken to be faster than the step. One calculator jumped between all these structures, which is the likely cause of any warning on its trajectory's energy.", "known_errors": ["Against 15 barriers of small molecules on Ru, Rh, Ir and NiAl, derived from measurements (three are those of functionals that match molecular beams, one of them RPBE), the mean absolute error was 0.41 eV (46% of the mean size) in rev-vdW-DF2, 0.50 (55%) in r²SCAN+rVV10, 0.35 (39%) in optB88-vdW and 0.16 (18%) in RPBE. On average rev-vdW-DF2 put the 7 from the gas 0.56 eV (77%) too low, the 5 splittings on the surface 0.29 eV (31%) too low and the 3 recombinations 0.28 eV (22%) too high. In rev-vdW-DF2, 29 differences between them of over 0.2 eV (0.87 on average) were 58% off, and 86% had the right sign. So rev-vdW-DF2 missed our pass mark (0.2 eV and 25%, with differences under 50% off and 85% right in sign). RPBE met it. Trends between faces are barely tested. No measured case had a halogen, a precursor or a large ligand, or was on Mo or a silicide.", "In all 26 whole reactions that were checked against tabulated enthalpies (of metal halides, carbonyls and RuO₄), all four methods put the way from the gaseous precursor to the film too far uphill, by a mean 1.6 to 1.9 eV a molecule (47% to 57% of the mean size). Their spread doesn't show this error, and how it's shared among the steps is unknown.", "A random 162 steps were searched again on PET-MAD alone, about three times as hard and from another seed. In rev-vdW-DF2 its top was over 0.1 eV lower (about 14% of a typical barrier) in 24, and that much higher in 11. Only 10 of the lower ones were converged saddles that lead to the products, and those were at most 0.5 eV lower.", "As a test of the program alone, VASP made r²SCAN+rVV10 single points on the same structures for 1099 steps of smaller fragments without spin. Its barriers differed from our DFT code's by a mean 0.004 eV (0.6% of their mean size), and by at most 0.03."], "outcome": "The top is a saddle that was converged on DFT's forces, with a negative curvature along its mode. DFT relaxations from its two sides gave the structures before and after it. Those could stop at 0.05 eV/Å, so either may be a shelf and no true minimum.", "top_above_the_reactants_eV": {"rev-vdW-DF2": 0.48, "r²SCAN+rVV10": 0.5, "optB88-vdW": 0.46, "RPBE": 0.36, "range": "0.14 eV, 31% of their mean size (0.04 eV without RPBE)"}, "reaction_energy_eV": {"rev-vdW-DF2": 0.08, "r²SCAN+rVV10": 0.09, "optB88-vdW": 0.11, "RPBE": 0.23, "range": "0.15 eV, 118% of their mean size (0.03 eV without RPBE)", "signs": "agree"}, "rates": {"about": "By transition-state theory, at kT/h over the highest in free energy of the top and the two sides, with no tunnelling, diffusion or count of equivalent paths. Where two fragments meet, a constant is per site, and is to be multiplied by both coverages. The adsorbate's atoms vibrate harmonically on a rigid slab, with imaginary modes and those under 50 cm⁻¹ raised to that, which understates the entropy of what is loosely bound.", "°C": [200, 300, 400], "forward": {"rev-vdW-DF2_zero_point_change_to_the_top_eV": -0.02, "rev-vdW-DF2_prefactor_over_the_top_at_300_°C_per_s": "5.7e+12", "log10_rate_constant_per_s": {"rev-vdW-DF2": [7.9, 8.7, 9.4], "r²SCAN+rVV10": [7.6, 8.5, 9.2], "optB88-vdW": [8.0, 8.9, 9.5], "RPBE": [9.1, 9.7, 10.2], "range": [1.5, 1.2, 1.0], "range_without_RPBE": [0.4, 0.4, 0.3]}}, "backward": {"rev-vdW-DF2_zero_point_change_to_the_top_eV": -0.03, "rev-vdW-DF2_prefactor_over_the_top_at_300_°C_per_s": "1.2e+13", "log10_rate_constant_per_s": {"rev-vdW-DF2": [9.2, 9.9, 10.4], "r²SCAN+rVV10": [9.0, 9.7, 10.3], "optB88-vdW": [9.6, 10.2, 10.7], "RPBE": [11.9, 12.1, 12.3], "range": [2.9, 2.4, 2.0], "range_without_RPBE": [0.6, 0.5, 0.4]}}}, "in_rev-vdW-DF2": {"apart": {"Ni(tmeda)*": "Ni to 3 Ni and 4 Si; N to 1 Si", "Ni*": "Ni to 3 Ni and 4 Si", "tmeda*": "N to 1 Si (×2)"}, "along_the_path": {"before": {"eV_against_the_top_on_the_structures_mesh": -0.47, "parting_Ni1–N6_Å": 2.13, "bonded": "Ni to 3 Ni and 4 Si; N to 1 Si"}, "top": {"eV_against_the_top_on_the_structures_mesh": 0.0, "parting_Ni1–N6_Å": 3.02, "bonded": "Ni to 3 Ni and 4 Si; N to 1 Si"}, "after": {"eV_against_the_top_on_the_structures_mesh": -0.26, "parting_Ni1–N6_Å": 3.37, "bonded": "Ni to 3 Ni and 4 Si; N to 1 Si"}}, "at_the_top": {"bonds_to_the_slab_Å": {"Ni1–Si(s)": [2.19, 2.29, 2.3, 2.3], "Ni1–Ni(s)": [2.57, 2.57, 2.59], "N17–Si(s)": [2.14]}, "own_bonds_Å": {"C2–N6": 1.46, "N6–C7": 1.46, "N6–C11": 1.46, "C11–C14": 1.53, "C14–N17": 1.51, "N17–C18": 1.49, "N17–C22": 1.49}, "bader_charge_e": -0.26, "bader_charges_e": {"Ni1": -0.27, "C2": 0.33, "N6": -0.95, "C7": 0.33, "C11": 0.34, "C14": 0.26, "N17": -1.07, "C18": 0.28, "C22": 0.27}, "work_function_eV": {"clean": 4.74, "with_it": 3.27}, "d_band_centre_of_the_bonded_atoms_when_clean_eV": -2.67, "largest_move_of_a_slab_atom_Å": 0.2, "wavenumbers_cm-1": "51i 57 72 81 85 127 133 181 193 196 199 217 229 254 276 285 311 332 346 355 443 451 484 494 748 790 850 957 997 1015 1033 1049 1057 1074 1086 1133 1143 1159 1190 1213 1252 1261 1300 1334 1376 1387 1393 1409 1416 1422 1423 1428 1431 1437 1440 1446 1449 1454 1458 2785 2813 2822 2919 2925 2933 2963 2964 2978 2980 2993 3011 3017 3020 3039 3041", "structure_Å": "Ni1 0.00 0.00 0.56; C2 -0.43 -0.37 3.76; H3 -0.30 -0.33 4.86; H4 -1.51 -0.44 3.54; H5 -0.05 0.57 3.33; N6 0.26 -1.51 3.16; C7 -0.25 -2.77 3.68; H8 0.19 -3.62 3.15; H9 -0.05 -2.88 4.77; H10 -1.34 -2.80 3.52; C11 1.71 -1.34 3.27; H12 1.95 -0.42 2.73; H13 2.01 -1.19 4.34; C14 2.47 -2.53 2.68; H15 1.90 -2.94 1.83; H16 2.55 -3.33 3.43; N17 3.87 -2.23 2.19; C18 4.43 -0.95 2.69; H19 5.48 -0.90 2.38; H20 4.37 -0.91 3.79; H21 3.91 -0.09 2.25; C22 4.77 -3.33 2.62; H23 4.87 -3.31 3.72; H24 4.35 -4.29 2.29; H25 5.76 -3.19 2.15; Si(s) 0.02 0.01 -1.64; Ni(s) 1.95 -1.11 -0.74; Ni(s) 0.01 2.22 -0.75; Ni(s) -1.91 -1.10 -0.75; Si(s) 0.00 -2.23 0.02; Si(s) -1.93 1.12 0.05; Si(s) 1.95 1.12 0.07; Si(s) 3.85 -2.20 0.05"}}, "run_times": ["a search for a fragment's poses with the learned potential PET-MAD (133 atoms): 1,034 s on 16 vCPUs (AMD EPYC).", "a search for a step's saddles with the learned potential PET-MAD (133 atoms): 2,156 s on 16 vCPUs (AMD EPYC).", "rev-vdW-DF2 search for a saddle and its ends in our DFT code, with the learned potential PET-MAD choosing the steps (133 atoms): 2,607 s on 16 vCPUs (Intel Xeon).", "rev-vdW-DF2 relaxation of a slab in our DFT code (108 atoms): 33 s on 16 vCPUs (AMD EPYC).", "rev-vdW-DF2 single point on a slab in our DFT code, with a search for lower electronic states, 3 runs (108 to 133 atoms): 26 to 349 s each on 16 vCPUs (AMD EPYC).", "r²SCAN+rVV10 single point on a slab in our DFT code, with a search for lower electronic states, 2 runs (108 to 133 atoms): 154 to 560 s each on 16 vCPUs (AMD EPYC, Intel Xeon).", "optB88-vdW single point on a slab in our DFT code, with a search for lower electronic states, 2 runs (108 to 133 atoms): 47 to 118 s each on 16 vCPUs (AMD EPYC).", "RPBE single point on a slab in our DFT code, with a search for lower electronic states, 2 runs (108 to 133 atoms): 34 to 56 s each on 16 vCPUs (AMD EPYC).", "searches for saddles and their ends with a learned potential, and not DFT (133 atoms): 32 s on one shared H100.", "rev-vdW-DF2 force constants of an adsorbate by finite differences in our DFT code, 5 runs (133 atoms): 503 to 919 s each on 16 vCPUs (AMD EPYC)."]}